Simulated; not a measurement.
{"what": "The least recoil energy that knocks SiO off a surface, as in sputtering and in the ion step of plasma atomic layer etching", "surface": "Si₀.₅Ge₀.₅(100)-(2×1), with one H on each dimer atom, then modified (added O: 24 in the cell, or 19.6 per nm²)", "kick": "It's given to the group SiO, led by its Si, with ligands that it shared with its neighbours, along the outward normal. All its atoms get the same velocity, whereas a real collision usually hits one. Of a recoil of the Si alone, only 64% would be the motion of the group as a whole, so its threshold could be quite different.", "series": "Other records change the material, its ending, the modifier, its coverage, the kicked atoms or the angle.", "method": "Born–Oppenheimer molecular dynamics in plane-wave PAW DFT, with r²SCAN in VASP, a cutoff of 400 eV and no dipole correction. It has a shifted 2×2 mesh, Gaussian smearing of 0.08 eV, whose free energy it follows, and the PAW files Ge, H, O and Si.", "search": "The kicked atoms are given one common velocity, and the rest start still, at 0 K. Velocity Verlet moves them on VASP's forces, with no thermostat and a time step that keeps each move under about 0.1 Å. As bonds stretch, the electrons are solved again from spin-polarised starts, and a lower state is taken. A trial near the threshold then goes back to about where that state became the lower. The energy that it still gains is added to the outward motion of the kicked atoms and their ligands. A trial ends once the leading atom has turned back, or has come clear, with whatever it carries, by 2.5 Å more than the covalent radii's sum and at least 4 Å, or by 0.8 Å less once it's over the whole slab and pulled by under 0.2 eV/Å. One that does neither in 1.6 ps or 700 steps, or that nears the slab's next image, counts as not leaving. One that is clear counts as leaving if it has energy to spare. That is its kinetic energy along the normal, less the binding that remains and the numerical drift of the total energy, of which a hot molecule, or one with atoms that weren't kicked, is charged only its rise's share. The binding comes from the slab and the fragment calculated apart, each neutral and as it stands. Kicks are tried until one that takes it off and one that doesn't lie within 6%. That assumes that a stronger kick never does less, which can fail where the atom runs into others or can take them with it. Where that seemed likely, a weaker kick was tried too.", "limits": "This is one site and one direction, and counts only the first flight. What leaves is taken to be neutral, and the electrons stay in their lowest state that was found. Their total spin is free to change, which a real flight may be too quick for, and would then cost more. There are no vibrations, which would spread the threshold, and no spin–orbit coupling, which would lower it for a heavy open-shell atom. It isn't the ion energy at which sputtering begins, since an ion passes on only part of its energy, and that has to be turned outwards.", "check_against_measurements": "Three thresholds in r²SCAN were checked against electron-beam damage. A threshold's largest part is the energy to free an atom, which was checked by 24 elements' cohesive energies, without zero-point or spin–orbit terms. In r²SCAN those are a mean of 0.36 eV (6%) off, and the differences between elements 0.51 eV (25%), of which 94% have the right sign. The three thresholds meet the marks that were set beforehand, and those differences miss theirs, of 20%. Neither check has a surface of this sort, so it's unchecked.", "slab": "Ge₂₈H₂₄O₂₄Si₂₈, over 122 Å². The slab was cut from the bulk crystal, with 7 atomic layers and an H-capped back. The lowest 2 layers and their H are held. Of the surface before its modification: The alloy is one random arrangement, with each layer half Ge and every dimer Si–Ge, whereas Ge gathers at a real face. The modified layer is the lowest, in r²SCAN+rVV10 in our DFT code, of those that learned potentials proposed after 10,544 trial structures. A plasma leaves a layer that is less ordered, and often thicker. Its lattice is r²SCAN+rVV10's, from our DFT code. Its free atoms were relaxed in r²SCAN in VASP, to a largest force of 0.03 eV/Å.", "threshold_in_r²SCAN": {"eV": 15.9, "between_eV": [15.52, 16.37], "found": "as the middle of those two kicks, to within 2.7%", "the_Si_leaves_just_above_it_as": "SiO", "ratio_to_the_frozen_removal_energy": 1.32}, "the_kicked_atoms": {"about": "In r²SCAN, before the kick. Bonds are judged by distance, up to 1.25 times the covalent radii's sum, but none is counted between a compound's cations, and only one for an H on a non-metal. Bader's charges scatter by about 0.1 e between like atoms, and divide a bond between the host's own atoms unreliably.", "kicked_mass_Da": 44.1, "depth_of_the_Si_under_the_highest_atom_Å": 4.75, "bonds_to_the_rest_Å": {"Si–O": [1.62, 1.64], "Si–Ge": [2.4], "O–Si": [1.64]}, "bonds_within_the_group_Å": {"Si–O": [1.62]}, "in_the_way": "Going straight, a kicked Si would pass 2.34 Å from Si 66. They're 2.97 Å apart at rest, and their covalent radii sum to 2.22.", "Bader_charges_e": {"the_kicked_Si": 2.46, "the_whole_group": 0.84, "mean_of_the_atoms_that_hold_it": {"Ge": -0.1, "O": -1.63, "Si": 3.08}}, "the_slab's_gap_on_these_k_points_eV": 1.46}, "frozen_removal_energy": {"about": "The energy to take the kicked atoms far away with every atom frozen, theirs and the slab's, as single points on the r²SCAN structure. The slab and the free atoms are each neutral, and each the lowest that a few starting spins led to. The other methods start from r²SCAN's electronic states, and only rVV10 has long-range dispersion. Nothing relaxes, so it's more than a desorption energy.", "eV": {"r²SCAN": 12.12, "r²SCAN+rVV10": 12.37, "PBEsol": 11.38, "RPBE": 9.81, "HSE06": 12.54}, "the_methods": "agree that it costs energy", "spread_eV": 2.73, "spread_%_of_r²SCAN's": 22.5, "moments_in_r²SCAN_μB": {"free SiO": 0, "the slab that is left": 0.01}}, "trials_in_r²SCAN": [{"kick_eV": 15.52, "outcome": "the Si turned back", "after_fs": 202, "steps_calculated": 137, "highest_rise_of_the_group's_centre_Å": 3.05, "drift_of_the_total_energy_%_of_the_kick": 2.6}, {"kick_eV": 16.37, "outcome": "SiO leaves", "after_fs": 270, "steps_calculated": 183, "highest_rise_of_the_group's_centre_Å": 5.57, "binding_that_remains_eV": 0.08, "spare_eV": 0.15, "drift_of_the_total_energy_%_of_the_kick": 3.6}, {"kick_eV": 17.27, "outcome": "SiO leaves", "after_fs": 209, "steps_calculated": 143, "highest_rise_of_the_group's_centre_Å": 5.82, "kinetic_energy_along_the_normal_eV": 0.74, "binding_that_remains_eV": 0.06, "spare_eV": 0.48, "drift_of_the_total_energy_%_of_the_kick": 2.5}], "the_slowest_flight_that_left": {"about": "In r²SCAN, after the kick of 16.37 eV. The rise, the kinetic energy and the pull are along the normal, for the centre of mass of the kicked atoms with any ligands that hung on them, less any that have broken away. Their moment is that within the PAW spheres, which hold only part of it.", "columns": ["fs", "rise_Å", "kinetic_energy_eV", "the_cell's_potential_energy_eV", "pull_back_eV_per_Å", "moment_μB"], "rows": [[6.51, 0.53, 13.38, 2.83, 8.91, 0.0], [13.8, 1.04, 8.67, 6.69, 9.06, 0.0], [22.59, 1.51, 5.01, 9.31, 6.34, 0.0], [36.09, 2.03, 2.43, 10.55, 3.53, 0.0], [54.09, 2.52, 1.1, 11.16, 2.5, 0.0], [87.09, 3.01, 0.39, 10.93, -0.54, 0.0], [121.59, 3.52, 0.57, 11.26, -0.04, 0.0], [154.59, 4.01, 10.68, 0.28, 0.0], [192.09, 4.52, 0.41, 10.83, 0.02, 0.0], [229.59, 5.02, 0.42, 11.3, -0.02, 0.0], [265.59, 5.51, 10.7, -0.02, 0.0]], "hardest_pull_eV_per_Å": 9.57, "at_a_rise_of_Å": 0.79, "as_SiO_comes_clear": {"angle_from_the_normal_deg": 45, "kinetic_energy_of_its_rotation_and_vibration_eV": 0.48, "kinetic_energy_of_the_slab_eV": 4.54, "largest_move_of_an_atom_of_the_slab_Å": 1.97}}, "tests_of_the_method": {"The frozen removal energy in r²SCAN on a Γ-centred 3×3 mesh": {"eV": 12.12, "difference_eV": 0.0, "difference_%": 0.0}}, "structure": {"about": "In Å, with atoms counted from 0.", "cell": [[11.067, 0.0, 0.0], [0.0, 11.067, 0.0], [0.0, 0.0, 27.0]], "symbols": ["Si", "Si", "Ge", "Si", "Ge", "Si", "Ge", "Ge", "Ge", "Si", "Ge", "Si", "Si", "Si", "Ge", "Ge", "H", "H", "H", "H", "H", "H", "H", "H", "H", "H", "H", "H", "H", "H", "H", "H", "Si", "Ge", "Ge", "Si", "Si", "Si", "Si", "Ge", "Ge", "Ge", "Ge", "Ge", "Ge", "Si", "Ge", "Si", "Ge", "H", "H", "H", "O", "H", "O", "O", "O", "O", "H", "O", "O", "Si", "Si", "Si", "Si", "Si", "Si", "Ge", "H", "H", "O", "O", "O", "O", "O", "O", "O", "H", "O", "O", "Ge", "Si", "Ge", "Ge", "Si", "Ge", "Si", "Si", "Si", "Si", "Si", "Ge", "Ge", "O", "O", "O", "O", "O", "O", "O", "Ge", "Ge", "Ge", "O"], "positions": [[8.3, 5.533, 2.959], [0.0, 8.3, 2.959], [8.3, 0.0, 2.959], [0.0, 2.767, 2.959], [2.767, 5.533, 2.959], [5.533, 8.3, 2.959], [2.767, 0.0, 2.959], [5.533, 2.767, 2.959], [9.683, 4.15, 4.343], [1.383, 6.917, 4.343], [9.683, 9.683, 4.343], [1.383, 1.383, 4.343], [4.15, 4.15, 4.343], [6.917, 6.917, 4.343], [4.15, 9.683, 4.343], [6.917, 1.383, 4.343], [7.483, 4.721, 2.046], [9.133, 6.326, 2.044], [0.831, 9.102, 2.049], [10.237, 7.505, 2.044], [7.467, 10.225, 2.018], [9.121, 0.841, 2.006], [10.257, 1.954, 2.036], [0.807, 3.582, 2.037], [3.584, 6.371, 2.0], [1.93, 4.685, 2.029], [6.342, 9.119, 2.042], [4.724, 7.488, 2.036], [1.928, 10.234, 2.017], [3.598, 0.842, 2.015], [6.372, 3.599, 2.017], [4.704, 1.916, 2.021], [0.074, 5.563, 5.686], [2.729, 8.3, 5.792], [11.039, 0.018, 5.704], [2.812, 2.725, 5.719], [5.58, 11.035, 5.711], [1.557, 4.265, 6.998], [1.26, 9.669, 7.091], [4.17, 1.208, 7.137], [6.95, 9.687, 7.139], [2.685, 5.567, 8.699], [11.141, 8.279, 8.64], [8.358, 11.056, 8.655], [1.329, 6.886, 10.314], [9.993, 9.908, 10.017], [8.854, 9.364, 12.041], [10.773, 7.373, 13.666], [2.528, 8.771, 13.241], [9.633, 2.164, 12.265], [3.384, 8.878, 14.485], [7.344, 6.069, 13.932], [0.044, 10.871, 10.774], [-0.26, 11.782, 13.13], [1.921, 12.317, 9.108], [5.267, 9.202, 9.868], [1.332, 7.482, 13.437], [0.66, 3.237, 10.048], [10.538, 7.108, 15.092], [3.57, 8.548, 11.804], [10.046, 8.756, 13.242], [2.571, 11.008, 8.399], [4.002, 9.691, 10.741], [1.977, 2.303, 10.338], [6.763, 5.099, 13.0], [5.366, 0.826, 12.392], [0.759, 11.366, 12.167], [4.091, 3.818, 12.513], [8.139, 10.464, 12.815], [2.753, 3.997, 13.244], [2.866, 9.95, 9.617], [7.671, 3.761, 12.876], [4.691, 2.182, 12.915], [4.315, 11.099, 11.437], [6.728, 1.022, 11.546], [1.7, 12.643, 11.76], [5.623, -0.17, 13.659], [5.983, 0.209, 14.466], [1.681, 10.267, 12.877], [5.235, 4.822, 13.453], [5.484, 5.566, 5.766], [8.271, 8.317, 5.678], [8.236, 2.79, 5.811], [4.145, 6.978, 7.324], [6.671, 4.047, 7.166], [9.779, 7.073, 6.994], [9.546, 1.243, 7.065], [5.712, 8.307, 8.582], [8.868, 5.645, 8.554], [0.092, 3.413, 8.523], [7.406, 6.902, 10.728], [10.422, 5.339, 11.221], [8.846, 3.292, 11.563], [6.753, 7.279, 9.303], [9.958, 4.474, 8.736], [-0.568, 2.009, 8.145], [10.134, 6.136, 12.819], [8.847, 6.287, 10.125], [7.457, 4.919, 8.32], [7.625, 8.08, 11.769], [5.451, 2.647, 8.664], [3.817, 3.813, 10.069], [7.35, 1.817, 10.033], [6.64, 5.713, 11.466]], "held_atoms": [0, 1, 2, 3, 4, 5, 6, 7, 8, 9, 10, 11, 12, 13, 14, 15, 16, 17, 18, 19, 20, 21, 22, 23, 24, 25, 26, 27, 28, 29, 30, 31], "kicked_atoms": [63, 75], "direction_of_the_kick": [0, 0, 1], "moves_of_over_0.2_Å_by_the_end_of_the_trial_at_16.37_eV": {"Si 38": [0.23, 0.38, 0.33], "Ge 39": [0.26, 0.18, -0.15], "Ge 40": [-0.07, -0.14, 0.27], "Ge 41": [-0.04, 0.17, -0.25], "Ge 42": [0.28, -0.02, -0.04], "Ge 44": [0.21, -0.06, 0.02], "Si 45": [-0.29, -0.4, 0.18], "Ge 46": [-0.5, -0.56, -0.01], "Si 47": [0.75, -0.66, -0.06], "Ge 48": [0.03, 0.33, 0.21], "H 49": [0.07, -0.12, 0.3], "H 50": [0.26, 0.63, -0.07], "H 51": [-0.89, -0.49, -0.36], "O 52": [-0.29, -0.73, 0.49], "H 53": [-1.09, -1.2, 0.17], "O 54": [0.37, 0.93, 0.02], "O 55": [-0.65, 0.11, -0.28], "O 56": [0.57, -0.05, 0.15], "O 57": [-0.22, 0.06, 0.38], "H 58": [0.29, -0.55, -0.21], "O 59": [-0.81, 0.62, -0.13], "O 60": [0.44, -0.61, -0.2], "Si 61": [0.29, 0.84, 0.28], "Si 62": [-0.05, 0.27, 0.16], "Si 63": [-3.57, -0.8, 5.55], "Si 64": [-0.51, -0.6, -0.41], "Si 66": [-0.98, -1.6, 0.63], "Ge 67": [-0.7, -0.64, -0.64], "H 68": [-0.49, -1.04, 0.43], "H 69": [-0.65, -0.54, -0.6], "O 70": [0.44, 1.26, 0.51], "O 71": [-0.25, -0.37, -0.11], "O 72": [-0.67, -0.6, -0.6], "O 73": [0.74, -0.86, 0.63], "O 75": [-3.04, 0.18, 5.61], "O 76": [0.25, 0.93, 0.37], "H 77": [-0.65, 1.13, 0.11], "O 78": [-0.56, 0.01, 0.64], "O 79": [-0.48, -0.86, -0.71], "Ge 83": [0.01, 0.06, -0.24], "Si 84": [-0.03, 0.12, -0.19], "Ge 85": [0.22, 0.2, -0.16], "Si 87": [-0.37, -0.03, 0.03], "Si 88": [0.12, 0.04, -0.18], "Si 89": [0.03, -0.15, 0.23], "Si 90": [-0.27, -0.46, -0.18], "Ge 91": [0.36, -0.38, -0.17], "Ge 92": [0.17, -0.08, 0.25], "O 93": [-0.61, -0.01, 0.29], "O 96": [1.44, -0.72, -0.16], "O 97": [-0.24, 0.01, -0.23], "O 98": [0.19, 0.33, -0.66], "O 99": [-0.25, -0.73, 0.09], "Ge 100": [0.14, 0.29, -0.07], "Ge 101": [-0.39, -0.12, -0.54], "Ge 102": [0.12, 0.24, 0.16], "O 103": [-0.24, -0.6, -0.4]}}, "run_times": ["r²SCAN relaxation in VASP (104 atoms): 1,982 s on 32 vCPUs (AMD EPYC).", "single point in VASP (r²SCAN), 6 runs (102 to 104 atoms): 158 to 1,347 s each on 32 vCPUs (AMD EPYC, Intel Xeon).", "single points of a free atom or molecule in VASP, in several spin states (r²SCAN), 3 runs (2 atoms): 36 to 44 s each on 16 vCPUs (AMD EPYC, Intel Xeon).", "a leg of a r²SCAN trajectory in VASP, 11 runs (104 atoms): 890 to 4,685 s each on 32 vCPUs (AMD EPYC, Intel Xeon).", "single points in VASP (r²SCAN, r²SCAN+rVV10, PBEsol, RPBE), 2 runs (102 to 104 atoms): 266 to 921 s each on 32 vCPUs (AMD EPYC, Intel Xeon).", "single points of a free atom or molecule in VASP, in several spin states (r²SCAN, r²SCAN+rVV10, PBEsol, RPBE) (2 atoms): 82 s on 16 vCPUs (Intel Xeon).", "r²SCAN single point in VASP, with Bader's charges by critic2 (104 atoms): 145 s on 32 vCPUs (AMD EPYC).", "single points in VASP (r²SCAN, HSE06), 2 runs (102 to 104 atoms): 1,777 to 4,704 s each on 32 vCPUs (AMD EPYC, Intel Xeon).", "single points of a free atom or molecule in VASP, in several spin states (r²SCAN, HSE06) (2 atoms): 55 s on 16 vCPUs (Intel Xeon)."]}